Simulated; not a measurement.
{"material": "amorphous SiO₂/largely crystalline HfO₂ with an oxide layer of 75% Lu and 25% Nb", "family": "dipole layers between amorphous silica and largely crystalline hafnia", "design": {"dopant": "Lu", "codopant": "Nb", "share": 25}, "added_cations_1e14_per_cm2": {"Lu": 5.44, "Nb": 1.81}, "method": "Learned potentials made this structure. NEP89 quenched the two films, and PET-MAD relaxed them, and then, with every mass set to 25 u, melted the middle of the stack at 5000 K, held it at 3200 K for 4.5 ps, cooled it to 1400 K in 9 ps and then to 100 K, and relaxed it. r²SCAN at 500 eV (PAW, Γ point, dipole correction) then relaxed it for up to 12 steps, towards 0.12 eV/Å. Atoms tagged 0 stayed where the potentials put them, and those tagged 2 moved as one body. The undoped stacks' and crystalline oxides' values were calculated beforehand in the DFT code, with the same PAW files. A threshold shift is the vacuum step of a blank, which is the same stack with a layer of HfO₂, less this stack's.", "check_against_measurements": "This method missed its check: for six elements, differences between mean shifts were 0.32 V off, where 0.25 was allowed and predicting no change gives 0.44. That supports a large change's direction, and not its size. The other quantities are unchecked. No measured shift was compared for Lu. No measured shift was compared for Nb.", "limits": "There is no silicon channel, gate metal or fixed charge, and the layer was put at the interface by hand. The potentials have no explicit long-range electrostatics. PET-MAD's energies favour large dipoles more than r²SCAN's do, so it probably exaggerates differences between layers. The slab's free faces can set its gap. The melt's height is fixed by an assumed volume for each oxide, which the added thickness mostly repeats.", "note": "This is one small glass. Its step scatters from glass to glass by 0.6 to 1.2 V, depending on the layer, so only the mean of many is a prediction. A state's shares are as the DFT code divides it among the atoms, and another division would give other shares.", "zero_of_the_shifts": "The blank only adds HfO₂ to HfO₂, which should shift nothing, yet its vacuum step lies 0.26 ± 0.05 V from that of the stack with no layer, for an unknown cause. So the zero of these shifts is unsure by about that much, and those from the blank were mostly more negative than the measured ones. This layer's mean shift is negative from the blank and positive from the stack with no layer, so the calculation doesn't show which way it moves a threshold.", "threshold_shift_of_all_cells_V": {"mean": -0.088, "standard_error": 0.078, "cells": 126, "mean_from_the_stack_with_no_layer": 0.186}, "left_out_of_the_mean_because": "the gap was under 0.2 eV", "r2SCAN": {"vacuum_step_hafnia_less_silica_eV": -3.268, "slab_gap_eV": 0.024, "highest_filled_state_shares": {"O": 0.96, "Si": 0.04, "Hf": 0.0, "Lu": 0.0, "Nb": 0.0}, "lowest_empty_state_shares": {"O": 0.3, "Si": 0.01, "Hf": 0.04, "Lu": 0.01, "Nb": 0.64}, "threshold_shift_V": 1.992, "largest_force_left_eV_per_angstrom": 0.116, "dopants": {"Lu": {"effective_coordination_number": 5.2, "oxygen_bond_angstrom": 2.21, "share_of_its_oxygens_on_Si": 0.56, "share_of_its_oxygens_on_Hf": 0.56}, "Nb": {"effective_coordination_number": 4.62, "oxygen_bond_angstrom": 1.941, "share_of_its_oxygens_on_Si": 0.2, "share_of_its_oxygens_on_Hf": 0.7}}, "Si_O_Si_bridges": 39, "oxygens_on_one_Si": 18, "O_O_bonds": 0}, "structure_from_the_learned_potentials": {"cell_angstrom": [10.5, 10.5, 29.0], "elements": "O O O O O O Si O Si Si Si O O O O O Si Si Si O O O O O O Si Si Si O O O Si O O O O Si O O O O Si O O O O Si Si O O Si Si O O Si O O O O O Si Si Si Si O O O Si O O O Si O O Hf O O Hf Hf Hf O O O Hf O O O O Hf O O O Hf O O Hf O O O O Hf O Hf O O Hf O O O O O O Hf Hf Hf O Hf Hf O O O Hf Hf O Hf O O O Hf O Hf O O O O O O O O Hf Hf O O Hf Lu O O O O O O O Lu O Nb O Lu O Lu O Lu O Nb O O Lu", "tags": "0100011001001011101011011001110111101000011011110111000011000001101010102222111211211221221221212221112212222111221111111222111212112121212222111111111111111111111111", "positions_angstrom": [[2.609, 7.785, 8.123], [5.014, 2.389, 14.701], [5.663, 5.964, 8.34], [4.306, 8.141, 6.175], [8.296, 1.01, 6.011], [6.953, 5.585, 12.187], [0.483, 5.46, 14.624], [8.242, 5.737, 7.335], [5.286, 4.387, 8.274], [0.328, 0.032, 12.112], [10.488, 8.053, 6.289], [6.395, 3.799, 7.264], [3.094, 3.026, 11.162], [2.153, 3.563, 5.555], [5.268, 3.932, 9.8], [1.396, 9.835, 9.063], [1.602, 2.472, 11.103], [8.825, 5.439, 5.848], [1.319, 8.225, 8.917], [3.838, 4.085, 7.612], [4.407, 1.506, 9.58], [1.876, 5.77, 18.428], [0.274, 1.742, 5.845], [10.069, 0.067, 10.687], [5.032, 0.145, 13.039], [6.728, 1.001, 6.342], [0.624, 3.317, 6.089], [2.381, 8.222, 11.732], [7.65, 6.871, 9.698], [8.586, 7.491, 12.196], [6.477, 1.127, 7.97], [5.474, 0.41, 9.053], [9.747, 10.41, 13.309], [5.976, 10.306, 10.489], [7.246, 1.505, 13.884], [6.797, 8.0, 7.359], [9.877, 4.404, 12.122], [1.538, 8.068, 5.771], [9.853, 0.628, 8.039], [2.889, 5.972, 6.1], [6.051, 10.086, 5.918], [1.223, 10.482, 16.245], [1.149, 1.862, 9.685], [4.785, 4.361, 5.195], [1.16, 9.122, 12.44], [0.685, 3.69, 11.588], [4.608, 2.727, 10.645], [0.334, 0.522, 9.292], [9.567, 6.902, 5.551], [8.934, 3.392, 12.985], [5.191, 9.63, 11.748], [8.032, 6.334, 11.164], [9.976, 4.324, 5.519], [4.895, 9.647, 8.239], [7.15, 6.618, 8.152], [6.222, 2.207, 5.358], [2.666, 9.885, 15.725], [1.569, 7.619, 10.444], [7.487, 4.775, 5.086], [0.604, 3.731, 7.643], [3.409, 4.463, 6.078], [5.507, 8.925, 6.921], [6.265, 3.812, 5.644], [5.759, 0.977, 14.221], [8.246, 7.969, 14.989], [0.049, 7.833, 7.94], [0.16, 6.844, 15.346], [2.859, 7.511, 6.539], [9.152, 5.172, 10.926], [9.984, 9.557, 5.94], [6.007, 8.343, 12.147], [9.77, 0.587, 6.432], [8.78, 3.573, 21.9], [1.787, 8.824, 21.907], [7.03, 10.238, 22.386], [3.53, 1.178, 23.914], [0.193, 10.018, 20.338], [9.32, 7.891, 16.746], [1.287, 7.063, 19.807], [5.282, 2.325, 23.488], [8.153, 7.208, 19.791], [5.096, 9.658, 17.959], [3.536, 8.869, 23.866], [8.895, 9.215, 19.67], [2.771, 7.142, 12.929], [1.783, 6.102, 22.098], [7.033, 6.428, 23.91], [0.301, 5.297, 20.316], [7.032, 4.987, 22.384], [1.783, 3.574, 21.903], [10.425, 5.637, 13.123], [5.285, 3.571, 21.901], [3.532, 10.237, 22.389], [5.681, 7.077, 18.812], [8.782, 8.822, 21.904], [5.408, 3.507, 16.364], [0.034, 6.428, 23.912], [5.281, 0.85, 22.1], [7.032, 1.179, 23.91], [0.378, 2.281, 20.048], [8.943, 3.872, 16.836], [0.914, 1.39, 15.455], [8.781, 2.325, 23.485], [3.534, 3.62, 23.86], [1.488, 0.312, 17.822], [1.784, 7.573, 23.49], [1.783, 0.852, 22.099], [0.032, 1.18, 23.912], [3.534, 6.426, 23.91], [5.483, 2.153, 17.762], [5.629, 4.683, 18.145], [0.034, 9.41, 15.955], [0.032, 10.239, 22.388], [3.533, 4.987, 22.384], [1.589, 3.886, 19.514], [6.752, 4.796, 20.342], [4.991, 8.834, 19.784], [5.188, 3.222, 19.679], [6.764, 2.058, 20.013], [3.498, 10.196, 20.272], [3.257, 7.596, 19.49], [5.283, 7.574, 23.486], [1.782, 2.325, 23.488], [0.032, 8.87, 23.863], [3.912, 5.964, 18.272], [3.631, 4.799, 20.07], [7.209, 4.132, 15.648], [8.782, 0.849, 22.098], [1.788, 0.738, 19.703], [5.281, 8.822, 21.901], [4.405, 9.178, 16.153], [6.87, 9.739, 20.125], [5.283, 6.099, 22.095], [10.424, 7.952, 18.672], [7.03, 8.871, 23.86], [3.088, 2.375, 19.49], [7.032, 3.622, 23.862], [8.474, 3.918, 18.76], [0.029, 3.621, 23.859], [0.032, 4.989, 22.385], [8.783, 7.574, 23.489], [8.783, 6.101, 22.098], [8.569, 1.967, 16.485], [8.762, 2.422, 20.054], [6.727, 7.221, 13.621], [3.573, 4.251, 16.801], [3.632, 9.169, 11.377], [5.791, 0.021, 15.563], [2.078, 5.143, 14.739], [5.046, 5.368, 14.247], [3.671, 7.077, 16.466], [0.597, 3.567, 17.723], [6.689, 3.66, 13.232], [5.578, 2.607, 11.9], [3.66, 6.47, 14.558], [8.471, 6.023, 17.286], [9.28, 1.688, 14.452], [10.344, 4.094, 15.265], [1.782, 3.277, 16.093], [1.331, 1.291, 12.239], [6.963, 0.544, 17.922], [8.121, 9.102, 17.725], [7.303, 5.911, 18.923], [8.792, 0.709, 19.069], [4.841, 8.006, 14.534], [9.89, 8.202, 13.665]]}, "structure_after_r2SCAN": {"cell_angstrom": [10.5, 10.5, 29.0], "elements": "O O O O O O Si O Si Si Si O O O O O Si Si Si O O O O O O Si Si Si O O O Si O O O O Si O O O O Si O O O O Si Si O O Si Si O O Si O O O O O Si Si Si Si O O O Si O O O Si O O Hf O O Hf Hf Hf O O O Hf O O O O Hf O O O Hf O O Hf O O O O Hf O Hf O O Hf O O O O O O Hf Hf Hf O Hf Hf O O O Hf Hf O Hf O O O Hf O Hf O O O O O O O O Hf Hf O O Hf Lu O O O O O O O Lu O Nb O Lu O Lu O Lu O Nb O O Lu", "tags": "0100011001001011101011011001110111101000011011110111000011000001101010102222111211211221221221212221112212222111221111111222111212112121212222111111111111111111111111", "positions_angstrom": [[2.609, 7.785, 8.123], [4.883, 2.309, 14.599], [5.663, 5.964, 8.34], [4.306, 8.141, 6.175], [8.296, 1.01, 6.011], [6.922, 5.58, 12.103], [0.344, 5.376, 14.467], [8.242, 5.737, 7.335], [5.286, 4.387, 8.274], [0.304, 0.081, 12.059], [10.488, 8.053, 6.289], [6.395, 3.799, 7.264], [3.075, 3.056, 11.134], [2.153, 3.563, 5.555], [5.285, 3.912, 9.797], [1.416, 9.825, 9.046], [1.584, 2.512, 11.024], [8.825, 5.439, 5.848], [1.31, 8.219, 8.898], [3.838, 4.085, 7.612], [4.358, 1.504, 9.524], [1.628, 5.747, 18.265], [0.274, 1.742, 5.845], [10.069, 0.098, 10.632], [4.942, 0.057, 12.976], [6.728, 1.001, 6.342], [0.624, 3.317, 6.089], [2.321, 8.236, 11.676], [7.612, 6.97, 9.67], [8.542, 7.509, 12.125], [6.477, 1.127, 7.97], [5.458, 0.421, 9.029], [9.687, 10.428, 13.218], [5.951, 10.34, 10.474], [7.164, 1.49, 13.759], [6.797, 8.0, 7.359], [9.813, 4.407, 11.926], [1.538, 8.068, 5.771], [9.853, 0.628, 8.039], [2.889, 5.972, 6.1], [6.051, 10.086, 5.918], [1.082, 10.408, 16.053], [1.215, 1.835, 9.627], [4.785, 4.361, 5.195], [1.147, 9.189, 12.391], [0.653, 3.752, 11.406], [4.568, 2.709, 10.595], [0.364, 0.521, 9.25], [9.567, 6.902, 5.551], [8.864, 3.36, 12.743], [5.13, 9.586, 11.654], [7.997, 6.366, 11.093], [9.976, 4.324, 5.519], [4.895, 9.647, 8.239], [7.15, 6.618, 8.152], [6.222, 2.207, 5.358], [2.54, 9.881, 15.513], [1.492, 7.607, 10.425], [7.487, 4.775, 5.086], [0.604, 3.731, 7.643], [3.409, 4.463, 6.078], [5.507, 8.925, 6.921], [6.265, 3.812, 5.644], [5.681, 0.952, 14.09], [8.153, 7.975, 14.86], [0.049, 7.833, 7.94], [0.002, 6.722, 15.252], [2.859, 7.511, 6.539], [9.08, 5.2, 10.758], [9.984, 9.557, 5.94], [5.925, 8.281, 12.023], [9.77, 0.587, 6.432], [8.486, 3.503, 21.703], [1.493, 8.754, 21.71], [6.736, 10.168, 22.188], [3.236, 1.108, 23.717], [-0.108, 10.008, 20.147], [9.173, 7.812, 16.604], [1.049, 7.018, 19.648], [4.988, 2.255, 23.291], [7.886, 7.168, 19.6], [4.908, 9.657, 17.76], [3.242, 8.799, 23.668], [8.597, 9.199, 19.464], [2.653, 7.16, 12.884], [1.489, 6.032, 21.9], [6.739, 6.359, 23.712], [0.03, 5.246, 20.13], [6.738, 4.918, 22.187], [1.489, 3.504, 21.706], [10.307, 5.613, 12.975], [4.991, 3.501, 21.704], [3.238, 10.167, 22.192], [5.441, 7.071, 18.649], [8.488, 8.752, 21.706], [5.224, 3.589, 16.116], [-0.26, 6.358, 23.715], [4.987, 0.78, 21.903], [6.738, 1.109, 23.713], [0.1, 2.248, 19.822], [8.786, 3.827, 16.673], [0.751, 1.323, 15.304], [8.487, 2.256, 23.288], [3.24, 3.55, 23.662], [1.296, 0.216, 17.638], [1.49, 7.503, 23.292], [1.489, 0.782, 21.902], [-0.262, 1.11, 23.715], [3.24, 6.357, 23.713], [5.343, 2.21, 17.538], [5.426, 4.73, 17.921], [-0.065, 9.294, 15.77], [-0.262, 10.169, 22.191], [3.239, 4.918, 22.187], [1.332, 3.845, 19.316], [6.489, 4.757, 20.144], [4.751, 8.826, 19.568], [4.954, 3.193, 19.436], [6.481, 2.052, 19.917], [3.214, 10.156, 20.084], [3.015, 7.565, 19.342], [4.989, 7.504, 23.288], [1.488, 2.255, 23.29], [-0.262, 8.8, 23.666], [3.669, 5.967, 18.096], [3.379, 4.739, 19.883], [7.089, 4.104, 15.44], [8.488, 0.779, 21.9], [1.517, 0.694, 19.506], [4.987, 8.752, 21.704], [4.262, 9.142, 15.951], [6.616, 9.674, 20.006], [4.989, 6.03, 21.898], [10.189, 7.916, 18.527], [6.736, 8.801, 23.663], [2.804, 2.331, 19.252], [6.738, 3.552, 23.665], [8.212, 3.848, 18.571], [-0.265, 3.551, 23.662], [-0.262, 4.919, 22.188], [8.489, 7.504, 23.292], [8.489, 6.031, 21.901], [8.4, 1.93, 16.312], [8.466, 2.353, 19.864], [6.653, 7.202, 13.529], [3.356, 4.231, 16.678], [3.574, 9.152, 11.272], [5.74, -0.013, 15.439], [1.925, 5.028, 14.571], [4.905, 5.192, 14.262], [3.461, 7.103, 16.346], [0.374, 3.552, 17.511], [6.65, 3.654, 13.098], [5.504, 2.522, 11.864], [3.533, 6.386, 14.453], [8.27, 5.969, 17.127], [9.202, 1.737, 14.261], [10.172, 3.99, 15.057], [1.631, 3.213, 15.914], [1.244, 1.39, 12.217], [6.79, 0.529, 17.46], [7.909, 9.036, 17.515], [7.062, 5.864, 18.722], [8.475, 0.673, 18.844], [4.82, 7.901, 14.476], [9.849, 8.22, 13.581]]}, "run_times": ["melt and quench of 2 cells with the learned potential PET-MAD, 64 runs (166 atoms): 3,004 to 6,030 s each on 4 vCPUs (AMD EPYC).", "r²SCAN relaxation, 127 runs (166 atoms): 113 to 1,209 s each on 16 vCPUs (AMD EPYC, Intel Xeon).", "HSE06 single point, 4 runs (166 atoms): 428 to 587 s each on 16 vCPUs (AMD EPYC)."]}